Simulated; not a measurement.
{"step": "acac* → CH3C(O)CHC(CH2)O* + H*", "abbreviations": {"acac": "acetylacetonate, C5H7O2"}, "face": "Ni₂Al₃(10-11)", "about": "Part of a network of reactions for the thermal atomic layer deposition of Ni2Al3 on itself. The slab was cut from the crystal at rev-vdW-DF2's lattice (a = 4.023, c = 4.895 Å), and is 8.5 Å thick, with its lowest 56% of atoms held and Al outermost. In rev-vdW-DF2 it had the lowest surface energy of 27 endings of 9 low-index faces that aren't polar, each in its smallest cell, at chemical potentials midway between those of the film's equilibria with its two neighbouring solids. In rev-vdW-DF2's tests of this slab with Cl, CO and an adatom, a finer k-mesh than the energies' moved an energy of adsorption by up to 0.01 eV (0.9%), a wider cell (where the site was the same) by 0.01 eV (0.9%), and more held layers by 0.04 eV (2.9%), where the percentages are of those energies' mean size.", "method": "Plane-wave PAW DFT in our DFT code. rev-vdW-DF2 made the structures and vibrations, from starts that learned potentials proposed, and r²SCAN+rVV10, optB88-vdW and RPBE are single points on those structures. optB88-vdW is close kin to rev-vdW-DF2, so their agreement shows little, and RPBE has no dispersion, so it binds large fragments too weakly. A star marks what is adsorbed. Each fragment is alone in its cell on a clean face, where a film that grows is crowded and rough. Energies are electronic, with no zero-point energy unless they say so. The slab is Al60Ni30, with its lowest 50 atoms held, in a cell of 1.21 nm² by 25 Å, with a dipole correction. Its k-mesh is 2×2 shifted for structures and 3×3 for energies, which are extrapolated from a Gaussian smearing of 0.2 eV. Each energy had a search for lower electronic states. rev-vdW-DF2's also tested for a magnet, and the other methods have spin only where it found one. Wavenumbers are with the slab held still, so by the reduced mass the stretch of a bond to one of its atoms is too low, by up to about half where that atom is much the lighter. Reactants and products are each at their lowest found, and apart, from runs that aren't among those timed here. Atoms count as bonded within 1.22 times the sum of their covalent radii plus 0.1 Å, and hollows of different stacking aren't told apart.", "search": "The learned potential PET-MAD began 18 scans and 40 guesses with the bonds half made, and refined the lowest, which it also tried at 24 other places. Another learned potential climbed from 32 copies of the lowest tops. DFT tried 4 of the lowest paths, and a lower one may exist. Moves between sites and conformers are taken to be faster than the step. One calculator jumped between all these structures, which is the likely cause of any warning on its trajectory's energy.", "known_errors": ["Against 15 barriers of small molecules on Ru, Rh, Ir and NiAl, derived from measurements (three are those of functionals that match molecular beams, one of them RPBE), the mean absolute error was 0.41 eV (46% of the mean size) in rev-vdW-DF2, 0.50 (55%) in r²SCAN+rVV10, 0.35 (39%) in optB88-vdW and 0.16 (18%) in RPBE. On average rev-vdW-DF2 put the 7 from the gas 0.56 eV (77%) too low, the 5 splittings on the surface 0.29 eV (31%) too low and the 3 recombinations 0.28 eV (22%) too high. In rev-vdW-DF2, 29 differences between them of over 0.2 eV (0.87 on average) were 58% off, and 86% had the right sign. So rev-vdW-DF2 missed our pass mark (0.2 eV and 25%, with differences under 50% off and 85% right in sign). RPBE met it. Trends between faces are barely tested. No measured case had a halogen, a precursor or a large ligand, or was on Mo or a silicide.", "A random 162 steps were searched again on PET-MAD alone, about three times as hard and from another seed. In rev-vdW-DF2 its top was over 0.1 eV lower (about 14% of a typical barrier) in 24, and that much higher in 11. Only 10 of the lower ones were converged saddles that lead to the products, and those were at most 0.5 eV lower.", "As a test of the program alone, VASP made r²SCAN+rVV10 single points on the same structures for 1099 steps of smaller fragments without spin. Its barriers differed from our DFT code's by a mean 0.004 eV (0.6% of their mean size), and by at most 0.03."], "outcome": "The top is a saddle that was converged on DFT's forces, with a negative curvature along its mode. DFT relaxations from its two sides gave the structures before and after it. Those could stop at 0.05 eV/Å, so either may be a shelf and no true minimum.", "top_above_the_reactants_eV": {"rev-vdW-DF2": 0.81, "r²SCAN+rVV10": 0.92, "optB88-vdW": 0.79, "RPBE": 0.92, "range": "0.13 eV, 15% of their mean size (0.13 eV without RPBE)"}, "reaction_energy_eV": {"rev-vdW-DF2": -0.67, "r²SCAN+rVV10": -0.73, "optB88-vdW": -0.7, "RPBE": -0.5, "range": "0.23 eV, 35% of their mean size (0.06 eV without RPBE)", "signs": "agree"}, "rates": {"about": "By transition-state theory, at kT/h over the highest in free energy of the top and the two sides, with no tunnelling, diffusion or count of equivalent paths. Where two fragments meet, a constant is per site, and is to be multiplied by both coverages. The adsorbate's atoms vibrate harmonically on a rigid slab, with imaginary modes and those under 50 cm⁻¹ raised to that, which understates the entropy of what is loosely bound.", "°C": [200, 300, 400], "forward": {"rev-vdW-DF2_zero_point_change_to_the_top_eV": -0.19, "rev-vdW-DF2_prefactor_over_the_top_at_300_°C_per_s": "1.4e+12", "log10_rate_constant_per_s": {"rev-vdW-DF2": [5.5, 6.7, 7.6], "r²SCAN+rVV10": [4.3, 5.7, 6.7], "optB88-vdW": [5.7, 6.9, 7.7], "RPBE": [4.3, 5.7, 6.7], "range": [1.4, 1.2, 1.0], "range_without_RPBE": [1.4, 1.2, 1.0]}}, "backward": {"rev-vdW-DF2_zero_point_change_to_the_top_eV": -0.04, "rev-vdW-DF2_prefactor_over_the_top_at_300_°C_per_s": "1.0e+13", "log10_rate_constant_per_s": {"rev-vdW-DF2": [-2.4, 0.3, 2.3], "r²SCAN+rVV10": [-4.2, -1.2, 1.0], "optB88-vdW": [-2.5, 0.3, 2.2], "RPBE": [-1.8, 0.8, 2.7], "range": [2.4, 2.0, 1.7], "range_without_RPBE": [1.8, 1.5, 1.3]}}}, "in_rev-vdW-DF2": {"apart": {"acac*": "O to 1 Al; C to 1 Al (×2); O to 2 Al", "CH3C(O)CHC(CH2)O*": "C to 1 Al (×3); O to 2 Al (×2)", "H*": "H to 1 Al"}, "along_the_path": {"before": {"eV_against_the_top_on_the_structures_mesh": -0.81, "parting_C1–H4_Å": 1.1, "bonded": "O to 1 Al; C to 1 Al (×2); O to 2 Al"}, "top": {"eV_against_the_top_on_the_structures_mesh": 0.0, "parting_C1–H4_Å": 1.68, "bonded": "H to 1 Al; O to 1 Al; C to 1 Al (×2); O to 2 Al"}, "after": {"eV_against_the_top_on_the_structures_mesh": -0.5, "parting_C1–H4_Å": 2.99, "bonded": "H to 1 Al; O to 2 Al (×2); C to 1 Al (×2)"}}, "at_the_top": {"bonds_to_the_slab_Å": {"H4–Al(s)": [1.75], "O6–Al(s)": [1.84], "C7–Al(s)": [2.12], "C9–Al(s)": [2.1], "O14–Al(s)": [1.82, 1.87]}, "own_bonds_Å": {"C1–C5": 1.39, "C5–O6": 1.35, "C5–C7": 1.47, "C7–C9": 1.52, "C9–C10": 1.52, "C9–O14": 1.49}, "bader_charge_e": -3.31, "bader_charges_e": {"C1": -0.06, "C5": 0.57, "O6": -1.33, "C7": -0.5, "C9": -0.17, "C10": 0.03, "O14": -1.45}, "work_function_eV": {"clean": 3.87, "with_it": 3.87}, "largest_move_of_a_slab_atom_Å": 0.32, "wavenumbers_cm-1": "818i 134 154 154 178 212 258 284 300 312 345 465 489 522 555 582 643 732 763 785 827 861 913 945 973 994 1060 1079 1114 1238 1257 1344 1369 1421 1428 1487 2903 2964 2980 2996 3055 3149", "structure_Å": "C1 0.00 0.00 3.18; H2 0.85 0.35 3.77; H3 -0.47 -0.94 3.49; H4 0.83 -0.68 1.90; C5 -0.74 0.90 2.42; O6 -1.82 0.40 1.78; C7 -0.14 2.15 1.95; H8 0.75 2.42 2.54; C9 -0.99 3.40 1.71; C10 -1.43 4.09 2.99; H11 -0.55 4.46 3.53; H12 -2.08 4.95 2.78; H13 -1.97 3.39 3.65; O14 -2.22 2.92 1.02; Al(s) 1.13 -0.88 0.18; Al(s) -2.34 1.23 0.23; Al(s) 0.62 1.76 0.01; Al(s) -0.27 4.60 0.15; Al(s) -3.17 4.00 -0.09"}}, "run_times": ["a search for a fragment's poses with the learned potential PET-MAD (104 atoms): 944 s on 16 vCPUs (AMD EPYC).", "a search for a step's saddles with the learned potential PET-MAD (104 atoms): 764 s on 16 vCPUs (AMD EPYC).", "rev-vdW-DF2 search for a saddle and its ends in our DFT code, with the learned potential PET-MAD choosing the steps, 2 runs (104 atoms): 699 to 1,330 s each on 16 vCPUs (Intel Xeon).", "rev-vdW-DF2 relaxation of a slab in our DFT code (90 atoms): 31 s on 16 vCPUs (AMD EPYC).", "rev-vdW-DF2 single point on a slab in our DFT code, with a search for lower electronic states, 3 runs (90 to 104 atoms): 43 to 1,032 s each on 16 vCPUs (Intel Xeon).", "r²SCAN+rVV10 single point on a slab in our DFT code, with a search for lower electronic states, 2 runs (90 to 104 atoms): 135 to 326 s each on 16 vCPUs (AMD EPYC).", "optB88-vdW single point on a slab in our DFT code, with a search for lower electronic states, 2 runs (90 to 104 atoms): 32 to 127 s each on 16 vCPUs (AMD EPYC, Intel Xeon).", "RPBE single point on a slab in our DFT code, with a search for lower electronic states, 2 runs (90 to 104 atoms): 42 to 43 s each on 16 vCPUs (AMD EPYC).", "searches for saddles and their ends with a learned potential, and not DFT (104 atoms): 16 s on one shared H100.", "rev-vdW-DF2 force constants of an adsorbate by finite differences in our DFT code, 3 runs (104 atoms): 385 to 597 s each on 16 vCPUs (AMD EPYC)."]}